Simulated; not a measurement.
{"formula": "C14H20Se4", "space_group": "P2_1/c", "property": "effective masses", "method": {"name": "r²SCAN+rVV10 without spin–orbit coupling or phonons, as the bare bands' conductivity masses, averaged over each edge's carriers at 300 K", "program": "The DFT code and BoltzTraP2 26.3.1"}, "notes": ["A carrier's mass is the harmonic mean over directions.", "The distance to the next band is the least at one k-point, among the states within 0.1 eV of the edge.", "Coordinates of k are in the reciprocal axes of the conventional cell.", "The remaining notes are on the crystal's structure and ground state.", "In a crystal of molecules, the gap in r²SCAN+rVV10 was typically 35 to 45% narrower than by G₀W₀ in our tests."], "values": {"electron_mass_mₑ": 3.0, "electron_masses_by_direction_mₑ": {"along [101]": 1.4, "along b": 6.9, "at 24° from the normal to the bc plane": 8.2}, "electron_density_of_states_mass_mₑ": 4.0, "effective_density_of_conduction_states_at_300_K_per_cm3": 2e+20, "conduction_bottom_at": "zone-boundary point k = (0.5, 0, 0)", "distance_to_the_next_conduction_band_eV": 0.0, "hole_mass_mₑ": 4.3, "hole_masses_by_direction_mₑ": {"at 8° from c": 2.9, "along b": 3.7, "at 8° from the normal to the bc plane": 12}, "hole_density_of_states_mass_mₑ": 6.2, "effective_density_of_valence_states_at_300_K_per_cm3": 3.8e+20, "valence_top_at": "near k = (0.31, 0.05, 0.1)", "distance_to_the_next_valence_band_eV": 0.0}, "structure": {"cell": {"a": 4.494, "b": 17.211, "c": 10.164, "beta": 89.75}, "sites": [["C", "4e", 0.0193, 0.1929, 0.5032], ["C", "4e", 0.0368, 0.0758, 0.3575], ["C", "4e", 0.0492, 0.533, 0.6932], ["C", "4e", 0.2179, 0.1319, 0.4416], ["C", "4e", 0.2337, 0.0202, 0.2788], ["C", "4e", 0.4535, 0.6622, 0.6986], ["C", "4e", 0.4115, 0.2041, 0.725], ["H", "4e", 0.0875, 0.7291, 0.0713], ["H", "4e", 0.0951, 0.0717, 0.7506], ["H", "4e", 0.1002, 0.6093, 0.2111], ["H", "4e", 0.0905, 0.0003, 0.8749], ["H", "4e", 0.1178, 0.5428, 0.08], ["H", "4e", 0.1508, 0.6684, 0.9323], ["H", "4e", 0.3363, 0.0997, 0.5183], ["H", "4e", 0.3711, 0.5147, 0.8455], ["H", "4e", 0.3872, 0.054, 0.2173], ["H", "4e", 0.3877, 0.1602, 0.3806], ["Se", "4e", 0.2386, 0.2299, 0.1093], ["Se", "4e", 0.2882, 0.6, 0.5754]], "relaxed_in": "r²SCAN+rVV10", "starting_structure": "a measured one from the Crystallography Open Database"}, "ground_state": {"method": "r²SCAN+rVV10", "program": "dft", "energy_above_hull_meV_per_atom": 239, "magnetic_order": "none"}, "notes_on_the_results": {"notes": ["The remaining notes are on the crystal's structure and ground state.", "Its volume ends 5% smaller than in the measured structure from which it began. The calculation leaves out thermal and zero-point expansion."], "on_the_method": {"known_error": "We have no test on crystals of molecules or on bands as narrow as its electrons' and holes', whose masses depend strongly on the functional, and whose real carriers often hop as small polarons."}}, "run_times": {"this_property": ["r²SCAN+rVV10 single point with band energies, 7 runs (76 atoms, 20 k-points): from 11 s (bands at 1 k-point) to 3.5 min (bands at 320 k-points) on 16 vCPUs, summing to 8.4 min.", "BoltzTraP2, band interpolation and Boltzmann transport (76 atoms, 10 bands, 455 irreducible k-points): 13 s on 4 vCPUs (AMD EPYC).", "Together these used 2.2 vCPU-hours."]}}